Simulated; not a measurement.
{"title": "On bare rutile GeO₂(110), one Ge atom takes 1 acac", "sort": "removal by an acid", "process": "A model of a step in thermal atomic layer etching. Materials and reagents are varied systematically, so this pair needn't be a known or workable etch.", "surface": "bare rutile GeO₂(110). The reacting atom is one of the top Ge atoms, chosen for its low coordination. It starts with 5 O as neighbours.", "notation": "Each energy is that of its equation's right side less the left, so it's negative where energy is released. What isn't in square brackets is a gas. acac is acetylacetonate.", "series": [{"series": "On oxides, a metal atom takes 1 acac", "what_changes": "the surface", "here": "bare rutile GeO₂(110)"}, {"series": "On the (110) face of a rutile dioxide, a metal atom takes 1 acac", "what_changes": "the compound", "here": "GeO₂"}, {"series": "On bare rutile GeO₂(110), one Ge atom takes 1 of an anionic ligand", "what_changes": "the ligand", "here": "acac"}, {"series": "On bare rutile GeO₂(110), one Ge atom takes one acac after another", "what_changes": "their number", "here": 1}], "method": {"slab": "The slab was cut from the bulk crystal, with 4 trilayers, of which the lowest 2 are held. Its back is bare and relaxed. For this record DFT relaxed all but the 96 held atoms of the slab's 192 (Ge₆₄O₁₂₈), in a periodic cell of 13.05 by 12.44 Å at 118° (1.43 nm²) that is 32.5 Å high.", "dft": "Plane-wave PAW DFT in our DFT code, with a cutoff of 570 eV (around which the plane waves fade out), the Γ point alone, Gaussian smearing of 0.02 eV and a dipole correction. Each gas is one molecule in a box, at the same cutoff. Structures were converged on r²SCAN+rVV10's own forces, to 0.03 eV/Å unless a doubt says otherwise, by our optimiser, in which a learned potential only chooses the next point. Each energy is then a single point with a search for lower electronic states, magnetic ones included. The values in HSE06-D3(BJ), rev-vdW-DF2, RPBE and ωB97M-V are such single points on r²SCAN+rVV10's structures, and not those methods' own minima or saddles. RPBE has no dispersion term, so can put a state that dispersion binds, as it does a large adsorbed molecule, far too high. The values on a finer k-mesh are single points on the same structures.", "search": "Each changed surface was searched with the potential PET-MAD-S 1.6, learned from r²SCAN without spin, with D3(BJ) added, in 432 relaxations from random starts, short hot dynamics, ligands placed anew, hops of anions and hops of protons. Only forms in which every ligand is whole and bonded to the reacting atom, and no other metal atom has moved by over 1.6 Å, were counted. Those counts include a deeper search, from new starts and with more moves of anions, for the surface with 1 acac on its Ge atom and 1 H on its O atoms. Molecules' shapes and spins were searched with the learned potential OrbMol-v2. DFT relaxed the lowest one or few of each, and its own lowest is given. A lower form may exist."}, "known_errors": ["This sort missed our check against whether acetylacetone etches oxide powders continuously, a little or not at all, which tests only an order. Over 9 cases, the energy of an atom's whole removal from one flat face in r²SCAN+rVV10 put 7 of 20 like pairs (35%) in the measured order, where the mark was 75% and chance gives 50%. So these energies alone don't tell which oxides an acid etches. No other acid was tested. Split afterwards, 4 of 6 pairs of one valence were right, but only 3 of the other 14. The likely reason is that these energies lack the entropy of the gas that is used up, and so favour a metal that takes more ligands.", "A search with twice the effort and another seed led DFT to a form of one of the changed surfaces over 0.1 eV lower in 11 of 46 repeated cases (by up to 1.33 eV). Those repeats were made without any deeper search. On halides, slabs with 1.5 to 2.1 times the atoms changed 12 cases' energies by 0.076 eV on average (2.1% of their mean size), and by at most 0.22. VASP, on the same structures and where it found the same total moments, changed 26 cases' energies by 0.035 eV on average (1.3% of their mean size), and by at most 0.18. A finer k-mesh changed 24 cases' energies by 0.007 eV on average (0.2% of their mean size), and by at most 0.08.", "With two or more ligands on the atom, one search alone can miss a far lower form. ", "Molecules and crystals passed our check of the changes between like cases, against measured or tabulated enthalpies, which include the vibrations that these energies lack. r²SCAN+rVV10's mean errors, with their shares of the enthalpies' mean size, were 0.17 eV (5%) for 19 sublimations of halides, 0.10 eV (9%) for 13 gaseous dimers and adducts, 0.31 eV (33%) for 9 gas reactions that each exchange two to four F for Cl (half of it from InF₃ alone) and 0.33 eV (35%) for 4 reactions that form gaseous acetylacetonates. In the first two groups its values mostly lie above the enthalpies. On r²SCAN+rVV10's structures the four shares were 4, 8, 50 and 52% in HSE06-D3(BJ); 11, 10, 39 and 46% in rev-vdW-DF2; 43, 42, 41 and 53% in RPBE; 4, 5, 35 and 24% in ωB97M-V.", "Energies are electronic ones, extrapolated to no smearing, with no zero-point, thermal or entropy terms and no spin–orbit coupling. They hold for this slab and coverage, and the slab's size wasn't varied for this case.", "These are differences between minima. No barrier was calculated, nor any decomposition of the ligands, and each gas is the one written molecule, though some would condense or form larger ones."], "doubts": ["Binding on this face changes with the number of layers. On the bare slab, split water is bound about 0.1 eV (7%) more weakly than with five or six."], "values": [{"quantity": "energy to take up the last ligand from its acid", "definition": "[the starting surface] + Hacac → [the surface with 1 acac on its Ge atom and 1 H on its O atoms]", "eV": {"r²SCAN+rVV10": -2.69, "HSE06-D3(BJ)": -2.59, "rev-vdW-DF2": -2.12, "RPBE": -0.4, "ωB97M-V": -2.87, "r²SCAN+rVV10 on a finer k-mesh": -2.68}, "agreement": "The 4 methods with dispersion agree on the sign, and span 0.75 eV, or 28% of r²SCAN+rVV10's value. RPBE, without dispersion, has the same sign as r²SCAN+rVV10."}], "states": {"about": "All of these are r²SCAN+rVV10's, unless a key names another method. An atom's number is its place in the cell, and a bonded neighbour is any atom within about 1.3 times the sum of the covalent radii. A slab's gap and edges are those of the whole thin slab at its k-points, surface states and underside included, so they aren't the material's own. The dipole is the whole cell's, and is positive where its positive end is on top. Numbers differ from state to state. Positions are those of the reacting atom, its ligands and their bonded neighbours, or of the atoms around a vacancy, with the vacuum along +z.", "each": [{"state": "the starting surface", "formula": "Ge₆₄O₁₂₈", "bonded_neighbours_Å": {"Ge154": "O138 1.79, O175 1.87, O170 1.87, O178 1.87, O183 1.87"}, "bonds_that_tie_it_to_the_surface_Å": {"Ge154": [1.79, 1.87, 1.87, 1.87, 1.87]}, "bader_charges_e": {"Ge154": 2.53}, "gap_eV": {"r²SCAN+rVV10": 2.3, "HSE06-D3(BJ)": 3.5}, "band_edges_from_the_vacuum_eV": {"r²SCAN+rVV10": {"highest_filled": -8.28, "lowest_empty": -5.98}, "HSE06-D3(BJ)": {"highest_filled": -9.14, "lowest_empty": -5.64}}, "dipole_e_Å": 0.0, "positions_Å": "O138 6.08 6.84 14.67; Ge154 6.08 6.84 16.47; O170 6.79 8.54 16.76; O175 4.27 7.17 16.76; O178 7.89 6.50 16.76; O183 5.37 5.14 16.76"}, {"state": "the surface with 1 acac on its Ge atom and 1 H on its O atoms", "formula": "Ge₆₄C₅H₈O₁₃₀", "other_starts_relaxed_by_dft_lie_higher_by_eV": [0.27, 0.37], "bonded_neighbours_Å": {"Ge154": "O175 1.87, O183 1.88, O193 1.88, O178 1.89, O170 1.90, O138 1.94", "H207": "O191 0.97"}, "bonds_that_tie_it_to_the_surface_Å": {"Ge154": [1.87, 1.88, 1.89, 1.9, 1.94]}, "ligands'_bonds_to_metal_atoms_Å": ["acac: O193–Ge154 1.88, O199–Ge159 1.91"], "rise_from_its_starting_place_Å": 0.21, "bader_charges_e": {"Ge154": 2.61, "O193": -1.26, "O199": -1.28, "sum over the ligands": -0.61}, "gap_eV": {"r²SCAN+rVV10": 2.02, "HSE06-D3(BJ)": 2.88}, "band_edges_from_the_vacuum_eV": {"r²SCAN+rVV10": {"highest_filled": -6.71, "lowest_empty": -4.69}, "HSE06-D3(BJ)": {"highest_filled": -7.21, "lowest_empty": -4.34}}, "dipole_e_Å": 0.98, "positions_Å": "O138 6.10 6.85 14.73; Ge154 6.10 6.82 16.67; Ge159 3.57 5.45 16.65; O170 6.84 8.56 16.70; O175 4.26 7.18 16.66; O178 7.96 6.50 16.66; O183 5.40 5.07 16.56; O191 5.02 2.76 17.94; O193 6.16 6.76 18.55; C194 5.56 7.37 19.51; C195 6.40 8.34 20.26; C196 4.25 7.10 19.94; C197 3.40 6.11 19.49; C198 2.09 5.87 20.17; O199 3.68 5.26 18.54; H200 7.30 7.83 20.60; H201 5.88 8.77 21.11; H202 6.71 9.14 19.58; H203 3.89 7.70 20.76; H204 2.02 4.82 20.45; H205 1.28 6.08 19.47; H206 1.96 6.50 21.05; H207 4.66 3.46 18.52"}, {"state": "Hacac", "formula": "C₅H₈O₂", "bonded_neighbours_Å": {"H1": "O8 1.03"}, "bader_charges_e": {"H1": 0.65, "O8": -1.2}}]}, "run_times": ["r²SCAN+rVV10 relaxation in our DFT code, with the learned potential PET-MAD choosing the steps, 4 runs (192 to 207 atoms): 78 to 204 s each on 16 vCPUs (AMD EPYC).", "r²SCAN+rVV10 single point in our DFT code, with a search for lower electronic states, 6 runs (192 to 207 atoms): 128 to 826 s each on 16 vCPUs (AMD EPYC, AMD EPYC 9755, Intel Xeon).", "search for low forms with the learned potential PET-MAD and D3(BJ), 5 runs (192 to 207 atoms): 3,340 to 8,402 s each on 16 vCPUs (AMD EPYC).", "rev-vdW-DF2 single point in our DFT code, with a search for lower electronic states, 2 runs (192 to 207 atoms): 152 to 181 s each on 16 vCPUs (AMD EPYC 9755).", "RPBE single point in our DFT code, with a search for lower electronic states, 2 runs (192 to 207 atoms): 113 to 149 s each on 16 vCPUs (AMD EPYC 9755).", "HSE06-D3(BJ) single point in our DFT code, with a search for lower electronic states, 2 runs (192 to 207 atoms): 20 to 22 s each on one H100.", "ωB97M-V single point in our DFT code, with a search for lower electronic states, 2 runs (192 to 207 atoms): 46 to 63 s each on one H100.", "search for a molecule's low forms with the learned potential OrbMol-v2 (15 atoms): 105 s on 8 vCPUs (AMD EPYC).", "r²SCAN+rVV10 relaxation of a molecule in our DFT code, with the learned potential OrbMol-v2 choosing the steps (15 atoms): 28 s on 16 vCPUs (AMD EPYC).", "r²SCAN+rVV10 single point of a molecule in our DFT code, with a search for lower electronic states, 2 runs (15 atoms): 47 to 48 s each on 8 vCPUs (AMD EPYC).", "rev-vdW-DF2 single point of a molecule in our DFT code, with a search for lower electronic states (15 atoms): 30 s on 8 vCPUs (AMD EPYC).", "RPBE single point of a molecule in our DFT code, with a search for lower electronic states (15 atoms): 18 s on 8 vCPUs (AMD EPYC).", "HSE06-D3(BJ) single point of a molecule in our DFT code, with a search for lower electronic states (15 atoms): 13 s on one H200.", "ωB97M-V single point of a molecule in our DFT code, with a search for lower electronic states (15 atoms): 21 s on one H200."]}